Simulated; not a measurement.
{"film": "amorphous In–Zn oxide (In:Zn = 2:1)", "defect": "one added H", "method": "Plane-wave PAW DFT in VASP 6.6.1, with the potentials In_d, Ga_d_GW, Zn, O and H, at 450 eV, in a periodic amorphous cell of about 72 metal atoms, made self-consistent at the one k-point (¼, ¼, ¼). Each run begins with a rough one in PBEsol, which in a charged cell gives a BRMIX warning, as it starts from neutral atoms. Every run is a single point at a structure that r²SCAN relaxed in our DFT code, in a cell that a learned potential had quenched. A defect's structure is a minimum from a search about one site. It needn't be the lowest there, nor its charge the stable one. The cell has one defect for about 100 O, and a uniform background cancels any charge. Its O are matched to the perfect film's by the least movement, which also names any vacant site, and a distance from the defect is from the nearest of that site and its H. r²SCAN and LAK are meta-GGAs, and HSE06 is a screened hybrid. A quadrupole coupling, as NMR sees it, is C_Q = eQV_zz/h, where V_zz is the largest principal value in size of the electric field gradient at the nucleus, with the atoms at rest and no spin. η is that tensor's asymmetry, from 0 to 1, and near 1 the sign of C_Q means little. Q is 2.85783 for ²H, −25.58 for ¹⁷O, 772 for ¹¹⁵In, 107 for ⁷¹Ga and 122 for ⁶⁷Zn, in mb (Pyykkö, Mol. Phys. 116, 1328, 2018), the last good to 8%. The cores are frozen, so their polarisation is left out. The atoms described are any H, any hydroxyl's O, the nearest metal to any H on metal and, where electrons are trapped, the nearby metal or pair of metals whose spheres gain most s electrons in r²SCAN. Beside an H, those must also match the metals that hold the electrons in our DFT code. If that leaves no O or no metal, the most changed one is added, which is that within 4 Å whose 1s level the defect moves most, up or down. In, Ga and Zn count as bonded to O within 2.65, 2.35 and 2.5 Å, and to H within 2.45, 2.2 and 2.25, and H to O within 1.3.", "film's_making": "The film is modelled by 8 cubic, periodic and stoichiometric cells of 168 atoms, with no surface and no hydrogen of their own. A learned potential cooled each from a melt, at 30 K/ps from 1,900 to 700 K, at no pressure. Most compositions were cooled more slowly, but those like this one then tend to crystallise. r²SCAN relaxed the cells to zero pressure, though a cube keeps a shear stress of about 1 GPa, and aged them: it put a vacancy (neutral, and +2) or a proton at each O, or a hydride beside each metal atom, relaxed, undid that and relaxed again, and kept any form that was over 0.04 eV lower with no O–O or metal–metal bond. A wider search can still find lower ones. A sputtered or ALD film isn't made so, and its structure may differ.", "known_errors": "Against PySCF's r²SCAN with all electrons in 11 small molecules, the gradients at In, Ga and Zn were on average 10 to 12% too small with the usual potentials, and 2 to 4% with semicore ones, which free the next s and p shells. With either they were about 4% too small at O, and 3% too large at H. In four cells of amorphous InGaZnO₄, semicore potentials raised In's by 10%, Ga's by 9% and Zn's by 4%. No value here is corrected for that. In five defects' cells with the usual potentials, a cutoff of 600 eV or four k-points moved an element's in r²SCAN by under 1% on average. No larger cell was tried, and no second code has repeated a film.", "lab_check": "Against seven measured couplings of Zn, Ga and O in crystalline oxides and hydroxides, r²SCAN's median miss was 20%, which misses our bar of 15%, LAK's 20% and HSE06's 18%. r²SCAN's were 20 to 26% too small at three Ga, 43% at the one Zn, and up to 17% too large at three O. With semicore potentials, which we tried afterwards, its median miss was 18%. We found none at In or H, or in a film.", "series": "Quadrupole couplings: added H atoms in amorphous In–Zn oxide (In:Zn = 2:1)", "cell": {"name": "cell 6, site 77", "atoms_with_no_defect": "In48 Zn24 O96", "side_Å": 13.01, "film's_density_g/cm³": 6.48}, "charge": "+1", "hydrogen_is": "a hydroxyl", "atoms_within_4_Å_of_the_defect_or_described_below,_by_their_numbers_in_this_cell,_xyz_in_Å": "H 168: 0.00 0.00 0.00; O 85: -0.10 0.15 0.97; O 77: 0.23 -0.14 -1.97; Zn 52: -0.77 -1.58 1.69; O 102: -1.14 -2.30 -0.12; Zn 71: 0.41 -1.99 -1.62; In 40: 1.95 0.87 1.72; In 41: -1.06 1.45 -2.24; In 45: -0.67 2.53 1.21; Zn 67: 1.91 -2.17 0.69; O 96: 2.98 -0.38 0.36; O 143: 1.46 2.62 0.42; O 76: -1.91 2.46 -0.54; In 19: -2.91 -1.56 -0.93; O 148: -2.81 0.19 -2.04; O 117: 0.39 1.88 2.91; O 151: 0.98 -2.44 2.36; Zn 51: 1.74 2.78 -1.47; O 100: 2.12 -2.80 -1.10; Zn 49: 1.68 0.08 -3.39; O 80: -3.76 -0.05 0.63; O 113: 2.69 1.44 -2.50", "nuclei": [{"nucleus": "²H of atom 168", "is": "a hydroxyl's H", "neighbours_(and_how_many_O_each_metal_has)": "nearest O at 0.983 and 1.99 Å; its O has Zn at 1.99 Å (4 O), In at 2.30 Å (6 O), In at 2.46 Å (6 O)", "C_Q_MHz": {"r²SCAN": 0.242, "LAK": 0.241, "HSE06": 0.243}, "η": {"r²SCAN": 0.04, "LAK": 0.04, "HSE06": 0.04}}, {"nucleus": "¹⁷O of atom 85", "is": "a hydroxyl's O", "neighbours_(and_how_many_O_each_metal_has)": "Zn at 1.99 Å (4 O), In at 2.30 Å (6 O), In at 2.46 Å (6 O); H at 0.983 Å", "from_the_defect_Å": 0.98, "in_the_perfect_film": "Zn at 1.89 Å (4 O), In at 2.16 Å (6 O), In at 2.21 Å (6 O)", "moved_from_there_Å": 0.15, "in_the_perfect_film_in_r²SCAN": {"C_Q_MHz": 4.5, "η": 0.45}, "C_Q_MHz": {"r²SCAN": -5.25, "LAK": -5.55, "HSE06": -5.26}, "η": {"r²SCAN": 0.43, "LAK": 0.36, "HSE06": 0.45}}, {"nucleus": "⁶⁷Zn of atom 52", "is": "the most changed metal within 4 Å", "neighbours": "O at 1.93, 1.99, 1.99 and 2.06 Å; nearest metal Zn at 2.92 Å", "from_the_defect_Å": 2.44, "in_the_perfect_film": "O at 1.89, 1.95, 2.05 and 2.12 Å; nearest metal Zn at 2.92 Å", "moved_from_there_Å": 0.13, "in_the_perfect_film_in_r²SCAN": {"C_Q_MHz": -29.7, "η": 0.68}, "C_Q_MHz": {"r²SCAN": -23.6, "LAK": 23.8, "HSE06": -24.7}, "η": {"r²SCAN": 0.99, "LAK": 0.99, "HSE06": 0.93}}], "other_atoms_within_4_Å": {"columns": "the atom (and its neighbours), its distance from the defect in Å, C_Q in MHz in the perfect film in r²SCAN, the same here in r²SCAN, LAK and HSE06, and η here in r²SCAN", "rows": ["O 77 (InZn2) 1.99 -4.58 -4.83 -4.55 -5.09 0.66", "O 102 (InZn3) 2.57 -3.06 -2.98 -2.83 -3.18 0.69", "Zn 71 (4 O) 2.60 -25.7 27.2 27.8 27.8 0.95", "In 40 (6 O) 2.74 187 164 161 173 0.64", "In 41 (5 O) 2.87 -193 -103 -101 -109 0.14", "In 45 (6 O) 2.88 -174 -230 -229 -243 0.16", "Zn 67 (4 O) 2.98 -22.0 -23.1 -23.6 -24.6 0.17", "O 96 (In2Zn2) 3.03 -2.16 -2.01 -1.95 2.06 0.94", "O 143 (In3Zn) 3.03 2.90 2.65 2.46 2.82 0.66", "O 76 (In4) 3.16 -2.08 -2.83 -2.66 -2.98 0.62", "In 19 (5 O) 3.43 165 160 159 168 0.36", "O 148 (In4) 3.48 2.10 2.19 1.98 2.39 0.35", "O 117 (In3Zn) 3.49 1.68 1.22 1.03 1.39 0.87", "O 151 (In2Zn2) 3.53 3.80 3.31 3.18 3.43 0.96", "Zn 51 (4 O) 3.59 -17.1 17.8 18.1 18.1 0.83", "O 100 (In2Zn2) 3.68 5.73 5.43 5.01 5.71 0.71", "Zn 49 (4 O, was 5 O) 3.78 -19.9 -20.9 -21.2 -21.8 0.46", "O 80 (In4) 3.81 2.86 2.80 2.55 3.02 0.71", "O 113 (InZn3) 3.94 1.22 1.29 1.24 1.32 0.47"]}, "run_times": ["r²SCAN ground state, with core levels and field gradients, in VASP, 2 runs (168 to 169 atoms): 589 to 628 s each on 16 vCPUs (AMD EPYC, Intel Xeon).", "LAK ground state, with core levels and field gradients, in VASP (169 atoms): 1,012 s on 16 vCPUs (AMD EPYC).", "HSE06 ground state, with core levels and field gradients, in VASP (169 atoms): 2,878 s on 16 vCPUs (AMD EPYC)."]}